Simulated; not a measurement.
{"formula": "Sr2Mg2Al15", "space_group": "R-3m", "property": "orbital make-up of the electronic states", "method": {"name": "r²SCAN, with Löwdin's projections of the states", "program": "our DFT code", "known_error": "In our tests on 61 crystals, our DFT code and VASP agreed within 0.05 eV on a centre and 1 point on a share nine times in ten, but another choice of orbitals often changes a share by 10 to 60% of itself, and typically moves a centre by 0.1 eV, or by 0.3 for an early metal's d and 0.7 for a metal's p."}, "notes": ["Our DFT code projects the states on free atoms' orbitals, made orthogonal by Löwdin's method, and our own script averages over energy, so counts and shares are approximate.", "A shell's centre is the mean energy of the middle 80% of its filled states, over all its element's atoms, and its marks are the means around their 10% and 90% points. Its count includes its share of the bonds, so a formally empty shell has one too.", "Energies are from the Fermi level, and states are counted down to −17 eV. A shell may have gaps between its marks, so its centre is a mean and needn't be a level. Weight in a distant band can pull a mark far out, and the centre too.", "Densities of states are of both spins, and are converged to about 5%, except beside narrow peaks and in dips. Those at the Fermi level are averaged over about 0.1 eV, so beside a steep edge they take in its tail.", "The rest of the states lies in shells that aren't named, such as most elements' outer s, or in no orbital, as between the atoms. Most metals' empty p shells aren't projected on, so their neighbours' counts and shares take in part of that weight.", "The empty d shell of Sr is projected on for the shares, and not for the counts.", "The d shell of Sr is wide enough to take in part of the neighbours' states, so its weight at the Fermi level can be too high."], "values": {"filled_shells": {"Al 3p": {"electrons_per_atom": 2.3, "centre_eV": -3.74, "lower_mark_eV": -7.9, "upper_mark_eV": -0.7}}, "states_at_the_fermi_level_per_eV_per_atom": 0.34, "mean_states_per_eV_per_atom_in_ranges_from_the_fermi_level": {"−1.5 to 0 eV": 0.36, "−0.3 to 0 eV": 0.38, "0 to 0.3 eV": 0.39, "0 to 1.5 eV": 0.41}, "shares_at_the_fermi_level_percent": {"Al 3p": 58, "Sr 4d": 9, "the rest": 33}, "states_at_the_fermi_level_per_eV_per_atom_of_its_element": {"Sr 4d": 0.3, "Al 3p": 0.25}}, "structure": {"cell": {"a": 9.546, "c": 14.017}, "sites": [["Sr", "6c", 0, 0, 0.3464], ["Mg", "6c", 0, 0, 0.1023], ["Al", "9d", 0.5, 0, 0.5], ["Al", "18f", 0.29, 0, 0], ["Al", "18h", 0.1655, 0.8345, 0.4859]], "relaxed_in": "r²SCAN", "starting_structure": "a calculated one from the Alexandria database"}, "ground_state": {"method": "r²SCAN", "program": "our DFT code", "energy_above_hull_meV_per_atom": 27, "magnetic_order": "none"}, "notes_on_the_results": {"notes": ["Within 1.5 eV of the Fermi level the density of states, per eV and atom and averaged over about 0.1 eV, is highest (0.46) at +0.70 eV. Within 1.5 eV of the Fermi level it is lowest (0.27) at −1.30 eV."]}, "run_times": {"this_property": ["Our DFT code, r²SCAN single point with density of states, 2 runs (19 atoms, 5×5×5 k-mesh, 9×9×9 k-mesh for the density of states): 17 to 18 s each on 16 vCPUs (AMD EPYC).", "Of these, the runs added for the analysis of the shells (methods run: r²SCAN) used 4.5 vCPU-minutes.", "Of these, the runs added for the analysis of the Fermi level (methods run: r²SCAN) used 4.8 vCPU-minutes.", "A calculation may also rest on runs that weren't added for it."]}}